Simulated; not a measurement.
{"molecule": "WH2Cl4", "what": "How tetrachlorodihydridotungsten ionises, takes up an electron and breaks into ions, in the gas", "formula": "H2Cl4W", "about": "Each species is calculated as one molecule in vacuum, in its lowest form found. Molecules are chosen to fill series, and some have never been made.", "series": ["The ions of WCl4X2, in the gas", "The ions of WHₙCl4, in the gas", "The ions of WH₆₋ₙClₙ, in the gas", "The ions of WH2Clₙ, in the gas", "Ions by the loss of X from WCl4X2, in the gas", "Ions by the loss of H from WH₆₋ₙClₙ, in the gas", "Ions by the loss of H from WH2Clₙ, in the gas", "Ions by the loss of Cl from WCl4X2, in the gas", "Ions by the loss of Cl from WHₙCl4, in the gas", "Ions by the loss of Cl from WH₆₋ₙClₙ, in the gas", "Ions by the loss of Cl from WH2Clₙ, in the gas"], "method": {"program": "PySCF 2.15.1, with density fitting. Our own code converges most of its orbitals, by direct minimisation, moves the atoms, and does some of its sums in a faster order.", "structures": "Relaxed in ωB97X-D3(BJ) and def2-TZVP (def2-SVP on C and H past 12 atoms), with core potentials beyond Kr, and with diffuse s and p functions for an anion. Differences of its forces gave the harmonic vibrations. Hirshfeld's charges and spins rest on spherical, spin-restricted Hartree–Fock atoms in their ground configurations, with fractional fillings.", "search": "A neutral's shapes, conformers and spins were searched with the learned potential OrbMol-v2, and then with DFT. Each ion was relaxed in its likely spins, first in def2-SVP, from the neutral's structure, from forms that the potential proposed and, with up to 8 atoms, from stretched and bent ones. It's the lowest form that any start reached, even if its bonds changed. Other isomers weren't searched for, and may lie lower.", "energies": "Differences of single points on those structures, with all electrons and scalar relativity (X2C), in x2c-TZVPPall with diffuse s, p and d functions (on H, x2c-TZVPall with a diffuse s). Each electronic state is the lowest found in ωB97X-D3(BJ), and the other methods start from it. Open shells are unrestricted, and so is a singlet where that was found to lower it. The main method is ωB97M-V, whose VV10 term is added after convergence, and B2GP-PLYP is a double hybrid. Each species has the spin that is lowest in ωB97M-V, unless all three other functionals put another lower. PBE0, and r²SCAN more so, tend to spread a hole or an extra electron too widely, which makes such ions too stable. An anion counts only if it holds its electron, in ωB97M-V and at its own structure, since the energy of one that doesn't depends on the basis.", "CCSD(T)": "On BHandHLYP's determinant of the same state, in x2c-QZVPPall with diffuse s to f functions (on H, x2c-TZVPPall with diffuse s and p). The empty orbitals are cut to the natural ones with fillings over about 10⁻⁴, and MP2 adds the rest. The valence is correlated, with the outer core of groups 1 to 12 and the filled d shell of groups 13 and 14. It isn't extrapolated to a complete basis.", "shared_terms": "Every method's value includes the same spin–orbit shift, from two-component X2C with Boettger's screening, in a split-valence basis, with 30% exact and 70% non-collinear Slater exchange, whose spin part is scaled where a transition metal's spin would otherwise change. In tests that scaling itself lowered a state by up to 0.14 eV (2% of an ionisation energy), and which states had it isn't recorded. The shift can also miss much of a degenerate level's lowering, which matters most in small radicals of heavy metals. Adiabatic values and thresholds are for 0 K, with the same unscaled zero-point energies. Vertical ones have none. An affinity is positive where the anion lies below the neutral.", "neutrals_whose_search_was_refined_in_PBE0-D3(BJ)_in_dft": ["WHCl4"]}, "checks_against_measurements": ["On 24 measured vertical ionisation energies of transition metals' compounds (d⁰ and d¹⁰ halides and oxides, metallocenes and two carbonyls), ωB97M-V is off by a mean of 0.22 eV (2.3%), which passes the limit of 5% that was set beforehand, as do its trends. It had no case like this one, so this counts as unchecked.", "On 23 measured adiabatic ionisation energies of transition metals' compounds (small oxides, carbonyls, Cp compounds and three monofluorides), ωB97M-V is off by a mean of 0.22 eV (2.9%), which passes the limit of 5% that was set beforehand, as do its trends. It had no case like this one, so this counts as unchecked.", "On 36 measured adiabatic electron affinities of transition metals' compounds (mostly oxides and carbonyls, with only two halides), ωB97M-V is off by a mean of 0.20 eV (9.8%), which passes the limit of 12% that was set beforehand, as do its trends. It had no case like this one, so this counts as unchecked.", "On 14 measured vertical detachment energies (two thirds of them of metal halides' closed-shell anions), ωB97M-V is off by a mean of 0.13 eV (2.7%), but that is too few to judge. It gave no value for 1 more. Its mean signed error is -2.0%, and its largest is 0.22 eV. Its differences between related molecules are 17% off, and 5 of the 5 that are clearly not zero have the right sign. The other methods' mean errors are PBE0-D3(BJ) 11.1% on 14, r²SCAN-D4 15.0% on 14, B2GP-PLYP-D3(BJ) 5.4% on 14, CCSD(T) 1.2% on 14.", "On 16 measured thresholds of dissociative ionisation (of halomethanes, three hydrides and three carbonyls), ωB97M-V is off by a mean of 0.25 eV (2.1%), which passes the limit of 3% that was set beforehand, as do its trends. It had no case like this one, so this counts as unchecked.", "Vertical affinities and the other thresholds have no check of their own."], "check_of_the_search": "120 of these molecules, of up to 25 atoms, were drawn at random and calculated again from other starts, with twice the search. Of 63 main-group ones, 59 kept their ionisation energies and adiabatic affinity within 0.05 eV (about 0.5% of an ionisation energy), and in 1 a value changed by over 0.2 eV or only one search found the ion. Of 57 with a transition metal, 54 kept their ionisation energies and adiabatic affinity within 0.05 eV (about 0.5% of an ionisation energy), and in none a value changed by over 0.2 eV or only one search found the ion.", "check_in_a_second_code": "Psi4 1.11 repeated ωB97M-V's single points for 56 small molecules drawn at random, from its own first guess and with no search for the electronic state. Of 99 adiabatic ionisation energies and affinities, 88 agree within 0.02 eV (about 0.2% of an ionisation energy, or 1% of an affinity), and 9 differ by over 0.1 eV. In 8 of those Psi4's total energies are the higher, as they would be if it stopped in a higher state. The median difference is 0.3 meV. ", "doubts": ["Some of these results are doubtful; see the notes after them."], "ionisation": {"vertical_ionisation_energy": {"eV": {"ωB97M-V": 10.37, "PBE0-D3(BJ)": 10.07, "r²SCAN-D4": 9.84, "B2GP-PLYP-D3(BJ)": 10.12, "CCSD(T)": 10.29}, "agreement": "They agree on its sign, and span 0.53 eV (5% of ωB97M-V's).", "of_which_eV": {"spin–orbit": -0.01}}, "adiabatic_ionisation_energy": {"the_ion_is": "rearranged", "eV": {"ωB97M-V": 7.59, "PBE0-D3(BJ)": 7.62, "r²SCAN-D4": 7.62, "B2GP-PLYP-D3(BJ)": 7.57, "CCSD(T)": 7.69}, "agreement": "They agree on its sign, and span 0.12 eV (2% of ωB97M-V's).", "of_which_eV": {"zero-point": -0.07, "spin–orbit": -0.07}}, "the_ion's_relaxation_from_the_neutral's_structure_in_ωB97M-V_eV": -2.64, "the_orbital_that_is_emptied_in_ωB97M-V": {"percent_on": {"Cl 3p": 55, "H 1s": 25, "W 5d": 19}, "rms_radius_Å": 2.1, "without_that_electron_it_is_a": "doublet"}, "notes": ["WH2Cl4⁺ has 1 new H–H contact at a bonding distance (0.75 Å).", "A spectrum is unlikely to show the adiabatic value, since that form is so unlike the neutral, and a barrier may lie between them.", "In the search's def2-SVP, the lowest form with the neutral's bonds is a doublet 2.5 eV higher, which may not be a minimum."]}, "attachment": {"vertical_electron_affinity": {"eV": {"ωB97M-V": 3.15, "PBE0-D3(BJ)": 2.97, "r²SCAN-D4": 2.81, "B2GP-PLYP-D3(BJ)": 2.88, "CCSD(T)": 3.0}, "agreement": "They agree on its sign, and span 0.34 eV (11% of ωB97M-V's).", "of_which_eV": {"spin–orbit": 0.1}}, "adiabatic_electron_affinity": {"eV": {"ωB97M-V": 3.55, "PBE0-D3(BJ)": 3.3, "r²SCAN-D4": 3.17, "B2GP-PLYP-D3(BJ)": 3.24, "CCSD(T)": 3.39}, "agreement": "They agree on its sign, and span 0.38 eV (11% of ωB97M-V's).", "of_which_eV": {"zero-point": 0.05, "spin–orbit": 0.05}}, "anion's_vertical_detachment_energy": {"eV": {"ωB97M-V": 3.84, "PBE0-D3(BJ)": 3.61, "r²SCAN-D4": 3.43, "B2GP-PLYP-D3(BJ)": 3.53, "CCSD(T)": 3.65}, "agreement": "They agree on its sign, and span 0.41 eV (11% of ωB97M-V's).", "of_which_eV": {"spin–orbit": 0.06}}, "the_ion's_relaxation_from_the_neutral's_structure_in_ωB97M-V_eV": -0.39, "the_extra_electron's_orbital_in_the_relaxed_anion_in_ωB97M-V": {"percent_on": {"W 5d": 73, "Cl 3p": 24}, "rms_radius_Å": 1.6, "without_that_electron_it_is_a": "singlet"}}, "breaking": {"a_threshold_is": "The least energy that an electron has to bring, for two parts at rest in their lowest forms. An ion can appear later than that, since no barrier or rate of breaking is calculated, and attachment happens only at the molecule's resonances, which aren't calculated either. A negative threshold means that the step gives out energy. To break a bond into neutrals or an ion pair, an electron usually has to excite the molecule first, which can take several eV more than the energy given. Only the breaks that are listed were calculated, and another, such as one within a ligand or the loss of H2 or HX, may need less.", "breaks": [{"parts": [{"species": "WHCl4", "name": "tetrachlorohydridotungsten", "spins": {"WHCl4": "doublet", "WHCl4⁺": "singlet", "WHCl4⁻": "triplet"}, "in_ωB97M-V_eV": {"adiabatic ionisation energy": 8.32, "adiabatic electron affinity": 3.24}}, {"species": "H", "name": "hydrogen atom", "spins": {"H": "doublet", "H⁺": "singlet", "H⁻": "singlet"}, "in_ωB97M-V_eV": {"adiabatic ionisation energy": 13.45, "adiabatic electron affinity": 0.76}}], "thresholds": [{"bond dissociation energy at 0 K": "WH2Cl4 → WHCl4 + H", "eV": {"ωB97M-V": 1.87, "PBE0-D3(BJ)": 1.91, "r²SCAN-D4": 2.05, "B2GP-PLYP-D3(BJ)": 1.98, "CCSD(T)": 2.02}, "agreement": "They agree on its sign, and span 0.18 eV (10% of ωB97M-V's).", "of_which_eV": {"zero-point": -0.24, "spin–orbit": -0.06}}, {"dissociative ionisation": "e⁻ + WH2Cl4 → WHCl4⁺ + H + 2 e⁻", "eV": {"ωB97M-V": 10.19, "PBE0-D3(BJ)": 10.02, "r²SCAN-D4": 9.99, "B2GP-PLYP-D3(BJ)": 9.97, "CCSD(T)": 10.17}, "agreement": "They agree on its sign, and span 0.22 eV (2% of ωB97M-V's).", "of_which_eV": {"zero-point": -0.2, "spin–orbit": -0.02}, "dissociation_energy_of_WH2Cl4⁺_into_these_in_ωB97M-V_eV": 2.6}, {"dissociative ionisation": "e⁻ + WH2Cl4 → WHCl4 + H⁺ + 2 e⁻", "eV": {"ωB97M-V": 15.32, "PBE0-D3(BJ)": 15.55, "r²SCAN-D4": 15.65, "B2GP-PLYP-D3(BJ)": 15.55, "CCSD(T)": 15.62}, "agreement": "They agree on its sign, and span 0.33 eV (2% of ωB97M-V's).", "of_which_eV": {"zero-point": -0.24, "spin–orbit": -0.06}, "dissociation_energy_of_WH2Cl4⁺_into_these_in_ωB97M-V_eV": 7.73}, {"dissociative attachment": "e⁻ + WH2Cl4 → WHCl4⁻ + H", "eV": {"ωB97M-V": -1.36, "PBE0-D3(BJ)": -1.1, "r²SCAN-D4": -0.86, "B2GP-PLYP-D3(BJ)": -1.02, "CCSD(T)": -1.14}, "agreement": "They agree on its sign, and span 0.50 eV (37% of ωB97M-V's).", "of_which_eV": {"zero-point": -0.3, "spin–orbit": -0.07}, "dissociation_energy_of_WH2Cl4⁻_into_these_in_ωB97M-V_eV": 2.18}, {"dissociative attachment": "e⁻ + WH2Cl4 → WHCl4 + H⁻", "eV": {"ωB97M-V": 1.11, "PBE0-D3(BJ)": 1.33, "r²SCAN-D4": 1.37, "B2GP-PLYP-D3(BJ)": 1.47, "CCSD(T)": 1.3}, "agreement": "They agree on its sign, and span 0.36 eV (32% of ωB97M-V's).", "of_which_eV": {"zero-point": -0.24, "spin–orbit": -0.06}, "dissociation_energy_of_WH2Cl4⁻_into_these_in_ωB97M-V_eV": 4.66}, {"ion pair": "e⁻ + WH2Cl4 → WHCl4⁺ + H⁻ + e⁻", "eV": {"ωB97M-V": 9.43, "PBE0-D3(BJ)": 9.44, "r²SCAN-D4": 9.31, "B2GP-PLYP-D3(BJ)": 9.46, "CCSD(T)": 9.45}, "agreement": "They agree on its sign, and span 0.15 eV (2% of ωB97M-V's).", "of_which_eV": {"zero-point": -0.2, "spin–orbit": -0.02}}]}, {"parts": [{"species": "WH2Cl3", "name": "trichlorodihydridotungsten", "spins": {"WH2Cl3": "doublet", "WH2Cl3⁺": "singlet", "WH2Cl3⁻": "triplet"}, "in_ωB97M-V_eV": {"adiabatic ionisation energy": 8.33, "adiabatic electron affinity": 2.38}}, {"species": "Cl", "name": "chlorine atom", "spins": {"Cl": "doublet", "Cl⁺": "triplet", "Cl⁻": "singlet"}, "in_ωB97M-V_eV": {"adiabatic ionisation energy": 12.99, "adiabatic electron affinity": 3.59}}], "thresholds": [{"bond dissociation energy at 0 K": "WH2Cl4 → WH2Cl3 + Cl", "eV": {"ωB97M-V": 2.55, "PBE0-D3(BJ)": 2.73, "r²SCAN-D4": 2.91, "B2GP-PLYP-D3(BJ)": 2.81, "CCSD(T)": 2.67}, "agreement": "They agree on its sign, and span 0.36 eV (14% of ωB97M-V's).", "of_which_eV": {"zero-point": -0.1, "spin–orbit": -0.07}}, {"dissociative ionisation": "e⁻ + WH2Cl4 → WH2Cl3⁺ + Cl + 2 e⁻", "eV": {"ωB97M-V": 10.88, "PBE0-D3(BJ)": 10.93, "r²SCAN-D4": 10.98, "B2GP-PLYP-D3(BJ)": 10.91, "CCSD(T)": 10.89}, "agreement": "They agree on its sign, and span 0.10 eV (1% of ωB97M-V's).", "of_which_eV": {"zero-point": -0.06, "spin–orbit": -0.07}, "dissociation_energy_of_WH2Cl4⁺_into_these_in_ωB97M-V_eV": 3.29}, {"dissociative ionisation": "e⁻ + WH2Cl4 → WH2Cl3 + Cl⁺ + 2 e⁻", "eV": {"ωB97M-V": 15.54, "PBE0-D3(BJ)": 15.7, "r²SCAN-D4": 15.94, "B2GP-PLYP-D3(BJ)": 15.69, "CCSD(T)": 15.57}, "agreement": "They agree on its sign, and span 0.40 eV (3% of ωB97M-V's).", "of_which_eV": {"zero-point": -0.1, "spin–orbit": -0.04}, "dissociation_energy_of_WH2Cl4⁺_into_these_in_ωB97M-V_eV": 7.94}, {"dissociative attachment": "e⁻ + WH2Cl4 → WH2Cl3⁻ + Cl", "eV": {"ωB97M-V": 0.17, "PBE0-D3(BJ)": 0.52, "r²SCAN-D4": 0.76, "B2GP-PLYP-D3(BJ)": 0.62, "CCSD(T)": 0.37}, "agreement": "They agree on its sign, and span 0.59 eV (347% of ωB97M-V's).", "of_which_eV": {"zero-point": -0.15, "spin–orbit": -0.08}, "dissociation_energy_of_WH2Cl4⁻_into_these_in_ωB97M-V_eV": 3.72}, {"dissociative attachment": "e⁻ + WH2Cl4 → WH2Cl3 + Cl⁻", "eV": {"ωB97M-V": -1.03, "PBE0-D3(BJ)": -0.79, "r²SCAN-D4": -0.66, "B2GP-PLYP-D3(BJ)": -0.7, "CCSD(T)": -0.86}, "agreement": "They agree on its sign, and span 0.37 eV (36% of ωB97M-V's).", "of_which_eV": {"zero-point": -0.1, "spin–orbit": -0.03}, "dissociation_energy_of_WH2Cl4⁻_into_these_in_ωB97M-V_eV": 2.51}, {"ion pair": "e⁻ + WH2Cl4 → WH2Cl3⁺ + Cl⁻ + e⁻", "eV": {"ωB97M-V": 7.3, "PBE0-D3(BJ)": 7.41, "r²SCAN-D4": 7.41, "B2GP-PLYP-D3(BJ)": 7.4, "CCSD(T)": 7.37}, "agreement": "They agree on its sign, and span 0.11 eV (2% of ωB97M-V's).", "of_which_eV": {"zero-point": -0.06, "spin–orbit": -0.03}}]}], "notes": ["In ωB97M-V the lowest dissociative ionisation here is e⁻ + WH2Cl4 → WHCl4⁺ + H + 2 e⁻, at 10.19 eV. It's the lowest in the other methods too.", "In ωB97M-V the lowest dissociative attachment here is e⁻ + WH2Cl4 → WHCl4⁻ + H, at -1.36 eV. It's the lowest in the other methods too."]}, "structures": [{"species": "WH2Cl4", "spin": "singlet", "starts_relaxed": {"by the learned potential": 16, "by DFT": 5}, "in_ωB97X-D3(BJ)": {"parts": [{"part": "W", "count": 1, "Hirshfeld_charge_e": 0.48}, {"part": "H", "count": 2, "distances_Å": {"W–H": 1.659}, "Hirshfeld_charge_e": -0.03}, {"part": "Cl", "count": 2, "distances_Å": {"W–Cl": 2.246}, "Hirshfeld_charge_e": -0.07}, {"part": "Cl", "count": 2, "distances_Å": {"W–Cl": 2.289}, "Hirshfeld_charge_e": -0.14}], "angles_degrees": {"Cl–W–Cl": [93, 137, 164], "Cl–W–H": [81, 83, 142], "H–W–H": [61]}, "zero_point_energy_eV": 0.605, "harmonic_wavenumbers_cm⁻¹": "85 126 135 137 140 365 391 404 421 566 694 805 1135 2166 2192", "atoms_Å": "W 0.000 0.000 0.000; H -0.256 -1.159 -1.158; H -0.740 -1.421 0.429; Cl 1.877 -1.176 0.372; Cl 0.902 1.083 -1.804; Cl -0.321 0.414 2.229; Cl -2.093 0.616 -0.535"}}, {"species": "WH2Cl4⁺", "spin": "doublet", "⟨S²⟩_in_ωB97M-V": 0.75, "starts_relaxed": {"by the learned potential": 19, "by DFT": 9}, "in_ωB97X-D3(BJ)": {"parts": [{"part": "W", "count": 1, "Hirshfeld_charge_e": 0.62, "Hirshfeld_spin": 0.72}, {"part": "H", "count": 2, "distances_Å": {"W–H": 2.439}, "Hirshfeld_charge_e": 0.06, "Hirshfeld_spin": 0.0}, {"part": "Cl", "count": 2, "distances_Å": {"W–Cl": 2.186}, "Hirshfeld_charge_e": 0.07, "Hirshfeld_spin": 0.04}, {"part": "Cl", "count": 1, "distances_Å": {"W–Cl": 2.193}, "Hirshfeld_charge_e": 0.05, "Hirshfeld_spin": 0.1}, {"part": "Cl", "count": 1, "distances_Å": {"W–Cl": 2.179}, "Hirshfeld_charge_e": 0.07, "Hirshfeld_spin": 0.1}], "angles_degrees": {"Cl–W–Cl": [101, 102, 112, 125], "Cl–W–H": [71, 75, 82, 89, 169, 173], "H–W–H": [18]}, "zero_point_energy_eV": 0.539, "harmonic_wavenumbers_cm⁻¹": "78 79 102 130 150 218 317 356 406 460 475 480 482 739 4223", "atoms_Å": "W 0.000 0.000 0.000; H -0.342 -1.795 -1.616; H -0.744 -2.067 -1.038; Cl 1.025 -1.589 1.098; Cl 1.039 0.502 -1.864; Cl 0.453 1.719 1.260; Cl -2.168 0.204 -0.203"}}, {"species": "WH2Cl4⁻", "spin": "doublet", "⟨S²⟩_in_ωB97M-V": 0.75, "starts_relaxed": {"by the learned potential": 19, "by DFT": 8}, "in_ωB97X-D3(BJ)": {"parts": [{"part": "W", "count": 1, "Hirshfeld_charge_e": 0.3, "Hirshfeld_spin": 0.81}, {"part": "H", "count": 2, "distances_Å": {"W–H": 1.666}, "Hirshfeld_charge_e": -0.08, "Hirshfeld_spin": 0.01}, {"part": "Cl", "count": 2, "distances_Å": {"W–Cl": 2.344}, "Hirshfeld_charge_e": -0.29, "Hirshfeld_spin": 0.09}, {"part": "Cl", "count": 2, "distances_Å": {"W–Cl": 2.357}, "Hirshfeld_charge_e": -0.29, "Hirshfeld_spin": 0.0}], "angles_degrees": {"Cl–W–Cl": [90, 141, 179], "Cl–W–H": [80, 90, 91, 139], "H–W–H": [59]}, "zero_point_energy_eV": 0.554, "harmonic_wavenumbers_cm⁻¹": "81 115 135 137 168 301 330 335 364 486 510 624 1123 2099 2134", "atoms_Å": "W 0.000 0.000 0.000; H -0.357 -1.171 -1.130; H -0.810 -1.387 0.441; Cl 2.052 -1.035 0.457; Cl 0.940 0.972 -1.930; Cl -0.299 0.393 2.304; Cl -2.031 1.081 -0.446"}}], "notes_on_the_results": {"doubts": ["WH2Cl3 keeps 1 imaginary mode, of up to 92i cm⁻¹, which pushing the atoms that way didn't remove."]}, "run_times": ["search over shapes, conformers and spins, with the learned potential OrbMol-v2, 2 runs (6 to 7 atoms): 17 s each on 4 vCPUs (AMD EPYC).", "ωB97X-D3(BJ) relaxations of a neutral species, with its vibrations, and its single points in four functionals and with spin–orbit coupling, and its ions at that structure, its Hartree–Fock orbitals and its dipole in small fields, in PySCF, 2 runs (6 to 7 atoms): 855 to 1,245 s each on 8 vCPUs (AMD EPYC).", "CCSD(T) in a quadruple-zeta basis, in PySCF, 18 runs (6 to 7 atoms): 175 to 4,776 s each on 16 vCPUs (AMD EPYC, Intel Xeon).", "search over the ions' shapes, conformers and spins, with the learned potential OrbMol-v2, 3 runs (6 to 7 atoms): 38 to 47 s each on 4 vCPUs (AMD EPYC).", "ωB97X-D3(BJ) relaxations of a cation, with its vibrations, and its single points in four functionals and with spin–orbit coupling, in PySCF, 2 runs (6 to 7 atoms): 1,121 to 1,257 s each on 8 vCPUs (AMD EPYC).", "ωB97X-D3(BJ) relaxations of an anion, with its vibrations, and its single points in four functionals and with spin–orbit coupling, in PySCF, 2 runs (6 to 7 atoms): 1,376 to 2,119 s each on 8 vCPUs (AMD EPYC).", "ωB97X-D3(BJ) relaxations of a neutral species, with its vibrations, and its single points in four functionals and with spin–orbit coupling, and its ions at that structure, its Hartree–Fock orbitals and its dipole in small fields, in PySCF, 3 runs (1 to 6 atoms): 6 to 1,387 s each on 4 vCPUs (AMD EPYC).", "CCSD(T) in a quadruple-zeta basis, in PySCF, 6 runs (1 atoms): 4 to 10 s each on 4 vCPUs (AMD EPYC).", "ωB97X-D3(BJ) relaxations of a cation, with its vibrations, and its single points in four functionals and with spin–orbit coupling, in PySCF, 3 runs (1 to 6 atoms): 4 to 1,670 s each on 4 vCPUs (AMD EPYC).", "ωB97X-D3(BJ) relaxations of an anion, with its vibrations, and its single points in four functionals and with spin–orbit coupling, in PySCF, 3 runs (1 to 6 atoms): 4 to 3,156 s each on 4 vCPUs (AMD EPYC, Intel Xeon)."]}